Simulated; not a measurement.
{"formula": "Y2HfTaN4", "space_group": "P2/m", "property": "orbital make-up of the electronic states", "method": {"name": "r²SCAN, with Löwdin's projections of the states", "program": "our DFT code", "known_error": "In our tests on 61 crystals, our DFT code and VASP agreed within 0.05 eV on a centre and 1 point on a share nine times in ten, but another choice of orbitals often changes a share by 10 to 60% of itself, and typically moves a centre by 0.1 eV, or by 0.3 for an early metal's d and 0.7 for a metal's p."}, "notes": ["Our DFT code projects the states on free atoms' orbitals, made orthogonal by Löwdin's method, and our own script averages over energy, so counts and shares are approximate.", "A shell's centre is the mean energy of the middle 80% of its filled states, over all its element's atoms, and its marks are the means around their 10% and 90% points. Its count includes its share of the bonds, so a formally empty shell has one too.", "What a shell has below the lowest energy that is counted, as in the 2s bands of N, O and F, is left out, so its count can be short.", "Energies are from the Fermi level, and states are counted down to −12 eV. A shell may have gaps between its marks, so its centre is a mean and needn't be a level. Weight in a distant band can pull a mark far out, and the centre too.", "Densities of states are of both spins, and are converged to about 5%, except beside narrow peaks and in dips. Those at the Fermi level are averaged over about 0.1 eV, so beside a steep edge they take in its tail.", "The rest of the states lies in shells that aren't named, such as most elements' outer s, or in no orbital, as between the atoms. Most metals' empty p shells aren't projected on, so their neighbours' counts and shares take in part of that weight.", "The d shell of Y is wide enough to take in part of the neighbours' states, so its weight in the filled states and at the Fermi level can be too high.", "These states are calculated without spin–orbit coupling, which would split Hf 5d and Ta 5d."], "structure": {"cell": {"a": 5.651, "b": 3.261, "c": 5.744, "beta": 109.15}, "sites": [["Y", "1a", 0, 0, 0], ["Y", "1e", 0.5, 0.5, 0], ["Hf", "1f", 0, 0.5, 0.5], ["Ta", "1g", 0.5, 0, 0.5], ["N", "2m", 0.2444, 0, 0.7232], ["N", "2n", 0.2623, 0.5, 0.2777]], "relaxed_in": "r²SCAN", "starting_structure": "a calculated one from the Alexandria database"}, "values": {"filled_shells": {"Y 4d": {"electrons_per_atom": 1.7, "centre_eV": -4.14, "lower_mark_eV": -6.7, "upper_mark_eV": -0.7}, "Hf 5d": {"electrons_per_atom": 2.2, "centre_eV": -4.73, "lower_mark_eV": -6.8, "upper_mark_eV": -0.8}, "Ta 5d": {"electrons_per_atom": 3.1, "centre_eV": -4.38, "lower_mark_eV": -6.8, "upper_mark_eV": -0.5}, "N 2p": {"electrons_per_atom": 4.1, "centre_eV": -5.1, "lower_mark_eV": -6.7, "upper_mark_eV": -3.5}}, "states_at_the_fermi_level_per_eV_per_atom": 0.27, "mean_states_per_eV_per_atom_in_ranges_from_the_fermi_level": {"−1.5 to 0 eV": 0.2, "−0.3 to 0 eV": 0.24, "0 to 0.3 eV": 0.31, "0 to 1.5 eV": 0.34}, "shares_at_the_fermi_level_percent": {"Ta 5d": 37, "Y 4d": 25, "Hf 5d": 17, "N 2p": 17, "the rest": 4}, "states_at_the_fermi_level_per_eV_per_atom_of_its_element": {"Y 4d": 0.28, "Hf 5d": 0.38, "Ta 5d": 0.8, "N 2p": 0.093}}, "ground_state": {"method": "r²SCAN", "program": "our DFT code", "energy_above_hull_meV_per_atom": 66, "magnetic_order": "none"}, "notes_on_the_results": {"notes": ["Within 1.5 eV of the Fermi level the density of states, per eV and atom and averaged over about 0.1 eV, is highest (0.39) at +0.60 eV. Within 1.5 eV of the Fermi level it is lowest (0.12) at the lower end of that range."]}, "run_times": {"this_property": ["Our DFT code, r²SCAN single point with density of states (8 atoms, 539 k-points, 2,880-point k-mesh for the density of states): 28 s on 16 vCPUs (AMD EPYC)."]}}